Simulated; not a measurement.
{"formula": "K3O(NO2)", "space_group": "I4cm", "property": "effective masses", "method": {"name": "r²SCAN without spin–orbit coupling or phonons, as the bare bands' conductivity masses, averaged over each edge's carriers at 300 K", "program": "The DFT code and BoltzTraP2 26.3.1"}, "notes": ["A carrier's mass is the harmonic mean over directions.", "The distance to the next band is the least at one k-point, among the states within 0.1 eV of the edge.", "Coordinates of k are in the reciprocal axes of the conventional cell."], "caution": "Some of these results are doubtful; see the notes after them.", "structure": {"cell": {"a": 7.157, "c": 10.37}, "sites": [["K", "4a", 0, 0, 0], ["K", "8c", 0.1868, 0.6868, 0.2603], ["N", "4b", 0.5, 0, 0.0314], ["O", "4a", 0, 0, 0.2462], ["O", "8c", 0.1054, 0.6054, 0.9657]], "relaxed_in": "r²SCAN", "starting_structure": "a measured one from the Crystallography Open Database"}, "values": {"electron_mass_mₑ": 16, "electron_masses_by_direction_mₑ": {"in the ab plane": 14, "along c": 22}, "electron_density_of_states_mass_mₑ": 16, "effective_density_of_conduction_states_at_300_K_per_cm3": 1.5e+21, "conduction_bottom_at": "zone-boundary point k = (0.5, 0.5, 0)", "distance_to_the_next_conduction_band_eV": 0.0, "hole_mass_mₑ": 2.1, "hole_masses_by_direction_mₑ": {"in the ab plane": 9.1, "along c": 0.81}, "hole_density_of_states_mass_mₑ": 3.7, "effective_density_of_valence_states_at_300_K_per_cm3": 1.8e+20, "valence_top_at": "Γ", "distance_to_the_next_valence_band_eV": 0.03}, "ground_state": {"method": "r²SCAN", "program": "dft", "energy_above_hull_meV_per_atom": 22, "magnetic_order": "none"}, "notes_on_the_results": {"notes": ["The gap of these bands, 0.32 eV, is well under HSE06's with spin–orbit coupling, 1.31, so their edges may be other states than the real ones, or have other shapes.", "The remaining notes are on the crystal's structure and ground state.", "In r²SCAN, a gap as narrow as this crystal's is often half the real one, or less."], "on_the_method": {"known_error": "We have no test on bands as narrow as its electrons', whose masses depend strongly on the functional, and whose real carriers often hop as small polarons."}}, "run_times": {"this_property": ["r²SCAN single point with band energies (14 atoms, 5×5×5 k-mesh, bands at 27 k-points): 19 s on 4 vCPUs (AMD EPYC).", "r²SCAN single point with band energies, 4 runs (14 atoms, 5×5×5 k-mesh): from 13 s (bands at 255 k-points) to 22 s (bands at 320 k-points) on 16 vCPUs (AMD EPYC), summing to 70 s.", "BoltzTraP2, band interpolation and Boltzmann transport (14 atoms, 6 bands, 408 irreducible k-points): 7 s on 4 vCPUs (AMD EPYC).", "Together these used 20 vCPU-minutes."]}}